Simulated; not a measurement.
{"series": "H replaced by F, on 4H-SiC(000-1), with one H on each top C atom", "what_changes": "the coverage", "about": "These values are gathered from the members' own records, and the series may have further members that aren't given here. A pair of members is compared in the methods that have both. The methods disagree on it if two put it in opposite orders, each by more than any stated margin, and it's otherwise too close to tell if one is within that margin. Signs are counted likewise. A percentage is null where the mean size is within the margin. Agreement between methods doesn't show that they're right.", "quantities": [{"quantity": "the mean energy of H(surface) + HF(g) → F(surface) + H₂(g), in eV"}, {"quantity": "the rise of the vacuum level over the slab's inside, in eV", "methods_and_checks": [{"for": ["1.0 per nm², or 1/12 for each (1×1) cell of the unreconstructed face", "3.1 per nm², or 1/4 for each (1×1) cell of the unreconstructed face"], "about": "r²SCAN+rVV10, on the lowest structures that a search on learned potentials and DFT's relaxations found. A mean or a change counts from the starting surface. RPBE, rev-vdW-DF2 and HSE06 are single points on the r²SCAN+rVV10 structures and lattice, and of those only rev-vdW-DF2 has dispersion. The cell keeps the untreated lattice, so a modified layer can be strained. Energies have no zero-point, thermal or spin–orbit terms, and none is a barrier. Against measurements, r²SCAN+rVV10 overbound atoms on metals by a mean 12% of their bonds (28% for halogens), where RPBE erred by 5%, and its shifts of levels were off by 38%. Both missed our marks. No binding energy was checked on a semiconductor."}, {"for": ["6.1 per nm², or 1/2 for each (1×1) cell of the unreconstructed face", "9.2 per nm², or 3/4 for each (1×1) cell of the unreconstructed face", "12.2 per nm², or 1 for each (1×1) cell of the unreconstructed face"], "about": "r²SCAN+rVV10, on the lowest structures that a search on learned potentials and DFT's relaxations found. A mean or a change counts from the starting surface. RPBE, rev-vdW-DF2 and HSE06 are single points on the r²SCAN+rVV10 structures and lattice, and of those only rev-vdW-DF2 has dispersion. The cell keeps the untreated lattice, so a modified layer can be strained. Energies have no zero-point, thermal or spin–orbit terms, and none is a barrier. Against measurements, r²SCAN+rVV10 overbound atoms on metals by a mean 12% of their bonds (28% for halogens), where RPBE erred by 5%, and its shifts of levels were off by 38%. Both missed our marks. No binding energy was checked on a semiconductor. A rebuilt layer's shift of levels depends on the structure that its search ended in, which all the methods share. In 76 such layers a second search moved it by a mean 22% (0.24 eV) in r²SCAN+rVV10, and by up to 2 eV, with a change of sign. It moved 78 plain overlayers' shifts by a mean 4%, and seven of those by 0.05 to 0.5 eV."}], "members": [{"member": "1.0 per nm², or 1/12 for each (1×1) cell of the unreconstructed face", "r²SCAN+rVV10": 0.41, "RPBE": 0.4, "rev-vdW-DF2": 0.4, "HSE06": 0.43}, {"member": "3.1 per nm², or 1/4 for each (1×1) cell of the unreconstructed face", "note": "Its own record lists a doubt.", "RPBE": 1.19, "rev-vdW-DF2": 1.19, "HSE06": 1.29}, {"member": "6.1 per nm², or 1/2 for each (1×1) cell of the unreconstructed face", "r²SCAN+rVV10": 2.27, "RPBE": 2.21, "rev-vdW-DF2": 2.2, "HSE06": 2.36}, {"member": "9.2 per nm², or 3/4 for each (1×1) cell of the unreconstructed face", "note": "Its own record lists a doubt.", "r²SCAN+rVV10": 3.72, "RPBE": 3.61, "rev-vdW-DF2": 3.57, "HSE06": 3.86}, {"member": "12.2 per nm², or 1 for each (1×1) cell of the unreconstructed face", "r²SCAN+rVV10": 4.35, "RPBE": 4.2, "rev-vdW-DF2": 4.19, "HSE06": 4.55}]}, {"quantity": "the energy to take off SiF(g), in eV", "methods_and_checks": ["r²SCAN+rVV10. Each value is one local removal from the lowest structure that a search found, with ligands from within 5 Å. What stays behind was only relaxed, so a value is an upper bound, and can jump by several eV between members with the atom that was within reach and how well its hole heals. All the methods share those structures, so their agreement doesn't make such a jump a trend in etching. None has been checked against a measurement. RPBE, rev-vdW-DF2 and HSE06 are single points on the r²SCAN+rVV10 structures and lattice, and of those only rev-vdW-DF2 has dispersion. The cell keeps the untreated lattice, so a modified layer can be strained. Energies have no zero-point, thermal or spin–orbit terms, and none is a barrier."], "members": [{"member": "6.1 per nm², or 1/2 for each (1×1) cell of the unreconstructed face", "note": "Bonds cut: 3 C–Si. It had 1 of its 1 ligand already.", "r²SCAN+rVV10": 8.91, "RPBE": 7.82, "rev-vdW-DF2": 8.69, "HSE06": 8.75}, {"member": "9.2 per nm², or 3/4 for each (1×1) cell of the unreconstructed face", "note": "Bonds cut: 3 C–Si. It had 1 of its 1 ligand already. Its own record lists a doubt.", "r²SCAN+rVV10": 7.67, "RPBE": 6.3, "rev-vdW-DF2": 7.17, "HSE06": 7.53}, {"member": "12.2 per nm², or 1 for each (1×1) cell of the unreconstructed face", "note": "Bonds cut: 3 C–Si. It had 1 of its 1 ligand already.", "r²SCAN+rVV10": 7.68, "RPBE": 6.28, "rev-vdW-DF2": 7.17, "HSE06": 7.51}], "agreement": {"margin": 0.03, "all methods": {"on_each_member's_sign": {"agree": 3, "disagree": 0}, "on_each_pair's_order": {"agree": 2, "disagree": 0, "too_close_to_tell": 1}}, "RPBE against r²SCAN+rVV10": {"on_each_member's_sign": {"agree": 3, "disagree": 0}, "on_each_pair's_order": {"agree": 2, "disagree": 0, "too_close_to_tell": 1}, "mean_difference": -1.29, "mean_absolute_difference_as_percent_of_the_mean_size": 15.9, "mean_absolute_difference_in_changes_between_members_as_percent_of_their_mean_size": 25.0}, "rev-vdW-DF2 against r²SCAN+rVV10": {"on_each_member's_sign": {"agree": 3, "disagree": 0}, "on_each_pair's_order": {"agree": 2, "disagree": 0, "too_close_to_tell": 1}, "mean_difference": -0.41, "mean_absolute_difference_as_percent_of_the_mean_size": 5.1, "mean_absolute_difference_in_changes_between_members_as_percent_of_their_mean_size": 23.4}, "HSE06 against r²SCAN+rVV10": {"on_each_member's_sign": {"agree": 3, "disagree": 0}, "on_each_pair's_order": {"agree": 2, "disagree": 0, "too_close_to_tell": 1}, "mean_difference": -0.157, "mean_absolute_difference_as_percent_of_the_mean_size": 1.9, "mean_absolute_difference_in_changes_between_members_as_percent_of_their_mean_size": 2.4}}}, {"quantity": "the energy to take off SiF₄(g), in eV", "methods_and_checks": ["r²SCAN+rVV10. Each value is one local removal from the lowest structure that a search found, with ligands from within 5 Å. What stays behind was only relaxed, so a value is an upper bound, and can jump by several eV between members with the atom that was within reach and how well its hole heals. All the methods share those structures, so their agreement doesn't make such a jump a trend in etching. None has been checked against a measurement. RPBE, rev-vdW-DF2 and HSE06 are single points on the r²SCAN+rVV10 structures and lattice, and of those only rev-vdW-DF2 has dispersion. The cell keeps the untreated lattice, so a modified layer can be strained. Energies have no zero-point, thermal or spin–orbit terms, and none is a barrier."], "members": [{"member": "6.1 per nm², or 1/2 for each (1×1) cell of the unreconstructed face", "note": "Bonds cut: 3 C–Si and 3 Si–F. It had 1 of its 4 ligands, and took 3 from other atoms.", "r²SCAN+rVV10": 9.01, "RPBE": 7.91, "rev-vdW-DF2": 8.61, "HSE06": 8.61}, {"member": "9.2 per nm², or 3/4 for each (1×1) cell of the unreconstructed face", "note": "Bonds cut: 3 C–Si and 3 Si–F. It had 1 of its 4 ligands, and took 3 from other atoms. Its own record lists a doubt.", "r²SCAN+rVV10": 8.83, "RPBE": 7.3, "rev-vdW-DF2": 8.5, "HSE06": 8.63}, {"member": "12.2 per nm², or 1 for each (1×1) cell of the unreconstructed face", "note": "Bonds cut: 3 C–Si and 3 Si–F. It had 1 of its 4 ligands, and took 3 from other atoms. Its own record lists a doubt.", "r²SCAN+rVV10": 8.72, "RPBE": 7.1, "rev-vdW-DF2": 8.32, "HSE06": 8.44}], "agreement": {"margin": 0.03, "all methods": {"on_each_member's_sign": {"agree": 3, "disagree": 0}, "on_each_pair's_order": {"agree": 2, "disagree": 0, "too_close_to_tell": 1}}, "RPBE against r²SCAN+rVV10": {"on_each_member's_sign": {"agree": 3, "disagree": 0}, "on_each_pair's_order": {"agree": 3, "disagree": 0}, "mean_difference": -1.42, "mean_absolute_difference_as_percent_of_the_mean_size": 16.0, "mean_absolute_difference_in_changes_between_members_as_percent_of_their_mean_size": 179.3}, "rev-vdW-DF2 against r²SCAN+rVV10": {"on_each_member's_sign": {"agree": 3, "disagree": 0}, "on_each_pair's_order": {"agree": 3, "disagree": 0}, "mean_difference": -0.377, "mean_absolute_difference_as_percent_of_the_mean_size": 4.3, "mean_absolute_difference_in_changes_between_members_as_percent_of_their_mean_size": 24.1}, "HSE06 against r²SCAN+rVV10": {"on_each_member's_sign": {"agree": 3, "disagree": 0}, "on_each_pair's_order": {"agree": 2, "disagree": 0, "too_close_to_tell": 1}, "mean_difference": -0.293, "mean_absolute_difference_as_percent_of_the_mean_size": 3.3, "mean_absolute_difference_in_changes_between_members_as_percent_of_their_mean_size": 69.0}}}, {"quantity": "the energy to take off CF₄(g), in eV", "methods_and_checks": ["r²SCAN+rVV10. Each value is one local removal from the lowest structure that a search found, with ligands from within 5 Å. What stays behind was only relaxed, so a value is an upper bound, and can jump by several eV between members with the atom that was within reach and how well its hole heals. All the methods share those structures, so their agreement doesn't make such a jump a trend in etching. None has been checked against a measurement. RPBE, rev-vdW-DF2 and HSE06 are single points on the r²SCAN+rVV10 structures and lattice, and of those only rev-vdW-DF2 has dispersion. The cell keeps the untreated lattice, so a modified layer can be strained. Energies have no zero-point, thermal or spin–orbit terms, and none is a barrier."], "members": [{"member": "6.1 per nm², or 1/2 for each (1×1) cell of the unreconstructed face", "note": "Bonds cut: 3 C–Si, 1 C–H and 4 Si–F. It had none of its 4 ligands, and took 4 from other atoms.", "r²SCAN+rVV10": 14.72, "RPBE": 12.94, "rev-vdW-DF2": 13.85, "HSE06": 14.09}, {"member": "9.2 per nm², or 3/4 for each (1×1) cell of the unreconstructed face", "note": "Bonds cut: 3 C–Si, 1 C–C and 4 Si–F. It had none of its 4 ligands, and took 4 from other atoms. Its own record lists a doubt.", "r²SCAN+rVV10": 14.26, "RPBE": 12.0, "rev-vdW-DF2": 13.32, "HSE06": 13.55}, {"member": "12.2 per nm², or 1 for each (1×1) cell of the unreconstructed face", "note": "Bonds cut: 3 C–Si, 1 C–C and 4 Si–F. It had none of its 4 ligands, and took 4 from other atoms.", "r²SCAN+rVV10": 13.96, "RPBE": 11.64, "rev-vdW-DF2": 12.94, "HSE06": 13.2}], "agreement": {"margin": 0.03, "all methods": {"on_each_member's_sign": {"agree": 3, "disagree": 0}, "on_each_pair's_order": {"agree": 3, "disagree": 0}}, "RPBE against r²SCAN+rVV10": {"on_each_member's_sign": {"agree": 3, "disagree": 0}, "on_each_pair's_order": {"agree": 3, "disagree": 0}, "mean_difference": -2.12, "mean_absolute_difference_as_percent_of_the_mean_size": 14.8, "mean_absolute_difference_in_changes_between_members_as_percent_of_their_mean_size": 71.1}, "rev-vdW-DF2 against r²SCAN+rVV10": {"on_each_member's_sign": {"agree": 3, "disagree": 0}, "on_each_pair's_order": {"agree": 3, "disagree": 0}, "mean_difference": -0.943, "mean_absolute_difference_as_percent_of_the_mean_size": 6.6, "mean_absolute_difference_in_changes_between_members_as_percent_of_their_mean_size": 19.7}, "HSE06 against r²SCAN+rVV10": {"on_each_member's_sign": {"agree": 3, "disagree": 0}, "on_each_pair's_order": {"agree": 3, "disagree": 0}, "mean_difference": -0.7, "mean_absolute_difference_as_percent_of_the_mean_size": 4.9, "mean_absolute_difference_in_changes_between_members_as_percent_of_their_mean_size": 17.1}}}]}